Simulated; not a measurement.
{"formula": "Lu2O3", "space_group": "Ia-3", "property": "relaxed structure and ground state", "method": {"name": "r²SCAN+rVV10", "program": "dft", "in_general": "The crystal is relaxed with density functional theory in a plane-wave PAW code, using r²SCAN+rVV10, with spin. That is r²SCAN, a meta-GGA functional, with the nonlocal rVV10 term for dispersion forces. DFT starts from a learned potential's guess (PET-MAD or PET-OMat) where that lies near the starting structure, and from the starting structure too where the guess goes far. A few collinear magnetic orders are tried wherever a moment survives, and the relaxation keeps the starting symmetry unless such an order lowers it. All this is at 0 K, for perfectly ordered crystals, without zero-point energy, spin–orbit coupling or a Hubbard U."}, "values": {"volume_Å3_per_atom": 13.77, "density_g_per_cm3": 9.6, "formation_energy_eV_per_atom": -3.917, "cohesive_energy_eV_per_atom": 7.46, "band_gap_eV": 4.03, "least_direct_gap_eV": 4.03, "magnetic_order": "none"}, "structure": {"cell": {"a": 10.328}, "sites": [["Lu", "8a", 0, 0, 0], ["Lu", "24d", 0.2831, 0, 0.25], ["O", "48e", 0.0974, 0.1419, 0.6298]], "relaxed_in": "r²SCAN+rVV10", "starting_structure": "a published one from the Crystallography Open Database, whose coordinates are uncertain", "before_relaxation": {"space_group": "Ia-3", "cell": {"a": 10.396}, "sites": [["Lu", "8a", 0, 0, 0], ["Lu", "24d", 0.28, 0, 0.25], ["O", "48e", 0.105, 0.135, 0.63]]}}, "measured": ["Measured at an unlisted temperature: a = 10.396 Å (Bommer, Zeitschrift für anorganische und allgemeine Chemie 241, 273, 1939; COD 1537844). Cells that old were often given in kX units, and so may be 0.2% too short. The relaxed volume is 1.9% smaller. Only the cell is compared, since that entry's coordinates are uncertain."], "notes_on_the_results": {"notes": ["Relaxed Lu₂O₃: space group Ia-3, 40 atoms in the primitive cell, 13.77 Å³ per atom, 9.60 g/cm³", "Neighbours: Lu1 has 6 O at 2.23 Å [LuO₆ octahedron, angles 80 to 100°]. Lu2 has 6 O (2 at 2.18, 2 at 2.21 and 2 at 2.28 Å). O has 4 Lu at 2.18 to 2.28 Å. The shortest Lu–Lu distance is 3.42 Å.", "Formation energy: −3.917 eV per atom, from hcp Lu (space group P6_3/mmc, ferromagnetic in r²SCAN+rVV10, unlike the real metal; the moments lower it by about 25 meV per atom) and O₂ molecules.", "Magnetism: no moments survive from a start with parallel spins.", "Band gap (r²SCAN+rVV10): 4.03 eV, direct, at Γ."]}, "run_times": {"this_calculation": ["The learned potential PET-MAD, first guess at the structure, which DFT may not use (40 atoms): 10 s on 4 vCPUs (Intel Xeon).", "r²SCAN+rVV10 single point, 2 runs (40 atoms): 13 s (3×3×3 k-mesh, spin-polarised) and 30 s (5×5×5 k-mesh) on 16 vCPUs (AMD EPYC).", "r²SCAN+rVV10 relaxation (40 atoms, 3×3×3 k-mesh, 4 steps): 11 s on 16 vCPUs (AMD EPYC).", "r²SCAN+rVV10 single point with band energies (40 atoms, 3×3×3 k-mesh, bands at 25 k-points): 13 s on 16 vCPUs (AMD EPYC).", "r²SCAN+rVV10 single point with band energies (40 atoms, 3×3×3 k-mesh, bands at 2 k-points): 17 s on 4 vCPUs (AMD EPYC).", "Together these used 20 vCPU-minutes."]}}